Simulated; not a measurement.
{"formula": "BaNbO(IO3)5", "space_group": "Cc", "property": "effective masses", "method": {"name": "r²SCAN without spin–orbit coupling or phonons, as the bare bands' conductivity masses, averaged over each edge's carriers at 300 K", "program": "The DFT code and BoltzTraP2 26.3.1"}, "notes": ["A carrier's mass is the harmonic mean over directions.", "The distance to the next band is the least at one k-point, among the states within 0.1 eV of the edge.", "Spin–orbit coupling on its heavy atoms can change the masses markedly.", "Values are capped at 50 mₑ. A heavier mass is only rough, and the interpolation's noise can make it far too light.", "Coordinates of k are in the reciprocal axes of the conventional cell.", "The remaining notes are on the crystal's structure and ground state.", "In a wide-gap oxide of Ti, V, Nb, Ta, Mo or W, the gap in r²SCAN is typically 0 to 15% below the measured edge of absorption, by our tests."], "caution": "Some of these results are doubtful; see the notes after them.", "structure": {"cell": {"a": 14.063, "b": 7.515, "c": 14.913, "beta": 112.68}, "sites": [["Ba", "4a", -0.0006, 0.1449, -0.0001], ["Nb", "4a", 0.188, 0.472, 0.9095], ["I", "4a", 0.0381, 0.3279, 0.6674], ["I", "4a", 0.0526, 0.1569, 0.2804], ["I", "4a", 0.2553, 0.1524, 0.5734], ["I", "4a", 0.2953, 0.2955, 0.2255], ["I", "4a", 0.3488, 0.1269, 0.8843], ["O", "4a", 0.0244, 0.0926, 0.6449], ["O", "4a", 0.0656, 0.366, 0.3544], ["O", "4a", 0.1107, 0.2981, 0.8011], ["O", "4a", 0.1239, 0.1116, 0.4966], ["O", "4a", 0.1543, 0.3639, 0.9959], ["O", "4a", 0.2039, 0.3872, 0.2748], ["O", "4a", 0.214, 0.1074, 0.1671], ["O", "4a", 0.2368, 0.2898, 0.664], ["O", "4a", 0.2481, 0.0201, 0.9083], ["O", "4a", 0.2773, 0.3371, 0.4945], ["O", "4a", 0.325, 0.3568, 0.9242], ["O", "4a", 0.3789, 0.1885, 0.3373], ["O", "4a", 0.412, 0.1331, 0.1678], ["O", "4a", 0.453, 0.4401, 0.8123], ["O", "4a", 0.4576, 0.0668, 0.9925], ["O", "4a", 0.4788, 0.2376, 0.6659]], "relaxed_in": "r²SCAN", "starting_structure": "a measured one from the Crystallography Open Database"}, "values": {"electron_mass_mₑ": 5.0, "electron_masses_by_direction_mₑ": {"along [101]": 2.2, "along b": 6.8, "at 3° from [10−1]": "over 50"}, "electron_density_of_states_mass_mₑ": 7.8, "effective_density_of_conduction_states_at_300_K_per_cm3": 5.5e+20, "conduction_bottom_at": "near k = (0, 0.44, 0)", "distance_to_the_next_conduction_band_eV": 0.0, "hole_mass_mₑ": 6.4, "hole_masses_by_direction_mₑ": {"along a": 3.2, "along b": 8.8, "normal to the ab plane": 23}, "hole_density_of_states_mass_mₑ": 9.1, "effective_density_of_valence_states_at_300_K_per_cm3": 6.9e+20, "valence_top_at": "zone-boundary point k = (1, 0, 0)", "distance_to_the_next_valence_band_eV": 0.0}, "ground_state": {"method": "r²SCAN", "program": "dft", "energy_above_hull_meV_per_atom": 0, "magnetic_order": "none"}, "notes_on_the_results": {"notes": ["Electrons, whose edge lies at a point near k = (0, 0.44, 0): 2.25 mₑ along [101], 6.76 along b and 170 at 3° from [10−1], with a harmonic mean of 5.02. Their density-of-states mass, with all bands and valleys, is 7.80 mₑ. At the edge's own wavevector, the next band lies 0.17 eV higher. Among the states within 0.1 eV of the edge, that vertical distance falls to zero."], "on_the_method": {"known_error": "We have no test on bands as narrow as its electrons' and holes', whose masses depend strongly on the functional, and whose real carriers often hop as small polarons."}}, "run_times": {"this_property": ["r²SCAN single point with band energies, 6 runs (46 atoms, 15 k-points): from 32 s (bands at 31 k-points) to 5.3 min (bands at 320 k-points) on 16 vCPUs (AMD EPYC), summing to 18 min.", "BoltzTraP2, band interpolation and Boltzmann transport (46 atoms, 13 bands, 510 irreducible k-points): 19 s on 4 vCPUs (AMD EPYC).", "Together these used 4.8 vCPU-hours."]}}